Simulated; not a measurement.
{"property": "core-level binding energies and their shifts (XPS)", "surface": "bare Ir(111)", "species": "InMe3 (trimethylindium), after a reaction on the surface. It is split into CH3In (bonded to the surface's Ir) and 2 × CH3 (bonded to the surface's Ir). Within the adsorbate 2 In–C bonds opened.", "structure_from": "r²SCAN+rVV10 in our DFT code relaxed it, after a search with a learned potential. That search was for the whole adsorbate and met this product on the way, so other products may lie lower, and the barrier to it wasn't calculated. In that functional it lies at -3.75 eV from the clean slab and the free adsorbate.", "series": ["Core levels of the products of the adsorption of the compounds MMe3 on bare Ir(111), changing the central atom M", "Core levels of the products of the adsorption of InMe3 on the close-packed faces of bare metals, changing the metal"], "slab": "The slab was cut from the bulk crystal, with 4 atomic layers. The lowest 2 are held at the bulk's places. Here its cell has 64 Ir, In, 3 C and 9 H in all, on 1.02 nm², which makes 0.98 of the added species per nm².", "definition": "A binding energy is the energy that takes one electron out of that atom's core shell, with the other electrons relaxed and the nuclei held, as in the main line of an X-ray photoelectron spectrum (XPS). It counts from the Fermi level. For a shift from a gas, the clean face's work function is added. A shift is this line less the other, so that a positive one is a higher binding energy. Its initial-state part is the change in the depth of the shell's Kohn–Sham level without a hole, and its final-state part is the rest, which is negative where the hole is better screened. Satellites, multiplets and vibrations are left out.", "method": "Plane-wave PAW DFT in VASP 6.6.1, in r²SCAN, RPBE and PBEsol, all on that one structure, with a cutoff of 450 eV, real-space projectors, Gaussian smearing of 0.15 eV, a shifted 3×3 mesh, and the Coulomb kernel cut off across the vacuum. The PAW files are Ir, In_d, C and H. Each energy is the difference of two self-consistent total energies, with and without the hole (ΔSCF). The hole is spherical and has no spin, and the rest of the core is frozen. The runs have no spin. The electron goes to the Fermi level. Our own classical correction, for a charge and its mirror image with the calculated dipole, takes out the repulsion of the hole's periodic images. Charges are Bader's, from critic2, and count the hole's own. They're only a rough guide to a shift, since a hole makes its atom's basin swell, and the border between two atoms of one element moves easily. So a species' gain of Bader electrons overstates what the hole draws from the slab, most of all where its atom is bonded to the surface. A bond here is a distance within about 0.4 Å of the sum of two covalent radii.", "scale": "The calculation gives only differences, so each functional is made to match one measured line of each element, which no shift depends on: In 3d5/2 at 443.9 eV from the Fermi level in indium (as given by the X-Ray Data Booklet); C 1s at 290.84 eV in CH4 gas (as given by Wang and Chong, 2025); Ir 4f7/2 at 60.8 eV from the Fermi level in iridium (as given by the X-Ray Data Booklet).", "known_errors": "Our lab check was on faces of metals, clean and with atoms or small molecules. r²SCAN missed 19 measured shifts of the substrate's own top atoms by 0.07 eV on average, or 20% of their mean size (RPBE by 0.06 eV and PBEsol by 0.06 eV), and by 0.1 at most, and had the right sign in 15 of the 15 of 0.2 eV or more. It missed 34 binding energies by 0.20 eV on average, or 0.05% (RPBE by 0.26 eV and PBEsol by 0.27 eV), and by 0.7 at most. In a change of those from one species or surface to another it missed by 0.29 eV, or 23% of the changes' mean size. That met our own marks. It had no case like this one, with such a species on this sort of substrate, so these values' errors may be larger. The scale of In is set in a metallic crystal, and carries over to other materials less well. On such scales r²SCAN's binding energies of gases were off from measurements by -0.1 to +0.1 eV for Sn, -1.2 to -0.3 eV for Ti, -1.1 to -0.3 eV for Cr, +0.3 to +0.4 eV for Fe and +0.2 to +0.9 eV for Co (at most 0.3%), and no other element was tested. A distance between such a line and another element's has that error too, and shifts between like compounds should be surer. On the molecules by which we chose the PAW files, r²SCAN's shifts differed on average from those of all-electron PySCF, whose whole core relaxes, by 0.04 eV for In (2%; 3 molecules; 0.08 eV in the final-state part alone) and 0.05 eV for C (1%; 10 molecules; 0.03 eV in the final-state part alone). No all-electron calculation has tested the frozen core of Ir. In tests on Al, Cu or Ru, a line moved by 0.02 eV on average and 0.07 at most with the holes twice as far apart, at the same coverage (6 holes, in PBEsol); by 0.01 eV on average and 0.02 at most with a finer k-mesh (6 holes, in PBEsol); by 0.04 eV on average and 0.14 at most with a cutoff of 600 eV and exact projectors (6 holes, in r²SCAN). At the top of a tall species the holes' distance moved one by 0.11 eV. No thicker slab of a metal was tested. No shift of a surface species from a free molecule was checked against measurements, and such a one also has the error of the face's vacuum level. The lines are for this coverage, and include the field of the species in the other cells. In three PBEsol tests outside metals, a quarter of the coverage moved a line by 0.14 to 0.37 eV, or 14 to 27% of the species' change to the vacuum level. A line also depends on its structure: bonds 0.02 Å shorter moved one molecule's Hf 4f by 0.22 eV.", "substrate": {"about": "Its own lines are of a hole in a supercell of 64 atoms of the bulk crystal, at the slab's calculated lattice. The scales' crystals have lattices of their own, so even a pure metal's line can differ a little from the one that sets its scale.", "binding_energy_eV": {"Ir 4f7/2": {"r²SCAN": 60.81, "RPBE": 60.81, "PBEsol": 60.81}}, "clean_face's_work_function_eV": {"r²SCAN": 5.56, "RPBE": 5.35, "PBEsol": 5.64}, "work_function_with_the_species_in_r²SCAN_eV": 4.61}, "lines": [{"line": "In 3d5/2", "atom": "In1", "which_is": "In in CH3In, bonded to C, and to 3 Ir of the surface", "atoms_like_it_with_itself": 1, "bond_lengths_ang": {"C": [2.14], "surface Ir": [2.67, 2.72, 2.74]}, "height_over_the_clean_face's_outermost_heavy_atom_ang": 2.2, "binding_energy_eV": {"r²SCAN": 443.78, "RPBE": 443.83, "PBEsol": 443.82}, "shifts": [{"from": "free InMe3's In bonded to 3 C", "eV": {"r²SCAN": -1.15, "RPBE": -1.22, "PBEsol": -1.04}, "initial-state_part_in_r²SCAN_eV": 1.91, "final-state_part_in_r²SCAN_eV": -3.06}], "in_r²SCAN": {"bader_charge_without_and_with_the_hole_e": [0.94, 0.99], "species'_gain_of_bader_electrons_with_the_hole": 0.95, "correction_for_the_hole's_images_already_included_eV": 0.0}}, {"line": "C 1s", "atom": "C2", "which_is": "C in CH3, bonded to 3 H, and to Ir of the surface", "atoms_like_it_with_itself": 2, "bond_lengths_ang": {"H": [1.09, 1.09, 1.09], "surface Ir": [2.11]}, "height_over_the_clean_face's_outermost_heavy_atom_ang": 2.2, "binding_energy_eV": {"r²SCAN": 282.73, "RPBE": 282.84, "PBEsol": 282.84}, "shifts": [{"from": "free InMe3's C bonded to 3 H and In", "eV": {"r²SCAN": -1.06, "RPBE": -1.14, "PBEsol": -0.98}, "initial-state_part_in_r²SCAN_eV": 1.51, "final-state_part_in_r²SCAN_eV": -2.57}], "in_r²SCAN": {"bader_charge_without_and_with_the_hole_e": [-0.14, -1.11], "species'_gain_of_bader_electrons_with_the_hole": 0.74, "range_of_the_like_atoms'_initial-state_shifts_from_this_one_eV": [0.0, 0.11], "correction_for_the_hole's_images_already_included_eV": -0.02}}, {"line": "C 1s", "atom": "C3", "which_is": "C in CH3In, bonded to 3 H and In", "atoms_like_it_with_itself": 1, "bond_lengths_ang": {"H": [1.09, 1.09, 1.09], "In": [2.14]}, "height_over_the_clean_face's_outermost_heavy_atom_ang": 4.3, "doubt": "The hole draws much of an electron from the slab, although it lies over 4 Å above the surface. That state may be weak in a spectrum, whose main line would then lie higher.", "binding_energy_eV": {"r²SCAN": 283.63, "RPBE": 283.73, "PBEsol": 283.74}, "shifts": [{"from": "free InMe3's C bonded to 3 H and In", "eV": {"r²SCAN": -0.16, "RPBE": -0.25, "PBEsol": -0.09}, "initial-state_part_in_r²SCAN_eV": 1.86, "final-state_part_in_r²SCAN_eV": -2.02}], "in_r²SCAN": {"bader_charge_without_and_with_the_hole_e": [-0.38, -1.2], "species'_gain_of_bader_electrons_with_the_hole": 0.84, "correction_for_the_hole's_images_already_included_eV": -0.17}}, {"line": "Ir 4f7/2", "atom": "Ir4", "which_is": "surface Ir bonded to 9 Ir, and to In of the species", "atoms_like_it_with_itself": 3, "bond_lengths_ang": {"Ir": "2.66 to 2.78", "species In": [2.72]}, "height_over_the_clean_face's_outermost_heavy_atom_ang": 0.0, "binding_energy_eV": {"r²SCAN": 60.3, "RPBE": 60.31, "PBEsol": 60.32}, "shifts": [{"from": "the substrate's own line", "eV": {"r²SCAN": -0.5, "RPBE": -0.5, "PBEsol": -0.48}, "initial-state_part_in_r²SCAN_eV": -0.56, "final-state_part_in_r²SCAN_eV": 0.06}], "in_r²SCAN": {"bader_charge_without_and_with_the_hole_e": [-0.22, -0.35], "range_of_the_like_atoms'_initial-state_shifts_from_this_one_eV": [-0.03, 0.02], "correction_for_the_hole's_images_already_included_eV": 0.0}}, {"line": "Ir 4f7/2", "atom": "Ir5", "which_is": "surface Ir bonded to 9 Ir, and to C of the species", "atoms_like_it_with_itself": 2, "bond_lengths_ang": {"Ir": "2.71 to 2.78", "species C": [2.12]}, "height_over_the_clean_face's_outermost_heavy_atom_ang": 0.1, "binding_energy_eV": {"r²SCAN": 60.5, "RPBE": 60.5, "PBEsol": 60.5}, "shifts": [{"from": "the substrate's own line", "eV": {"r²SCAN": -0.31, "RPBE": -0.31, "PBEsol": -0.31}, "initial-state_part_in_r²SCAN_eV": -0.42, "final-state_part_in_r²SCAN_eV": 0.11}], "in_r²SCAN": {"bader_charge_without_and_with_the_hole_e": [0.08, -0.1], "correction_for_the_hole's_images_already_included_eV": 0.0}}], "agreement_of_the_functionals": {"shifts_whose_sign_they_agree_on": 4, "shifts_whose_sign_they_disagree_on": 0, "other_shifts_within_0.1_eV_of_zero_in_one_or_more": 1, "their_mean_span": "0.10 eV, or 16% of the shifts' mean size"}, "clean_face's_top_atoms'_binding_energies_in_r²SCAN_eV": ["Ir bonded to 9 Ir, 0.0 Å deep: 60.34", "Ir bonded to 12 Ir, 2.2 Å deep: 60.96"], "structure": {"about": "In Å, with z along the outward normal. The atoms with lines are numbered, and the rest of the species and the slab's nearest atoms follow.", "cell_ang": [[10.844, 0.0, 0.0], [-5.422, 9.391, 0.0], [0.0, 0.0, 22.0]], "atoms": ["In1 0.00 0.00 0.00", "C2 -2.84 3.15 0.02", "C3 -0.12 -0.01 2.13", "Ir4 -0.06 -1.62 -2.18", "Ir5 -2.81 -1.60 -2.07", "C -2.98 -1.67 0.04", "H -2.13 -2.21 0.45", "H -3.03 -0.66 0.44", "H -3.89 -2.20 0.33", "H 0.23 -0.97 2.50", "H -1.16 0.15 2.42", "H 0.50 0.79 2.53", "H -1.83 3.32 0.40", "H -3.23 2.20 0.39", "H -3.49 3.96 0.36", "Ir -2.79 3.12 -2.09", "Ir 1.28 -3.92 -2.22", "Ir 1.32 0.78 -2.19", "Ir -0.07 -3.15 -4.39", "Ir -1.43 -0.81 -4.35", "Ir -1.42 -3.94 -2.21", "Ir 1.27 -0.80 -4.37", "Ir -5.51 -1.59 -2.22", "Ir -4.15 -3.95 -2.22", "Ir 2.65 -1.59 -2.20", "Ir -4.16 0.77 -2.22", "Ir -1.45 0.78 -2.19", "Ir -4.12 -0.81 -4.36", "Ir -2.78 -3.13 -4.37", "Ir -5.48 -6.27 -2.21", "Ir -0.09 -6.28 -2.21", "Ir -6.85 -3.92 -2.22"]}, "run_times": ["the ground state of a slab in VASP, in PBEsol and then RPBE and then r²SCAN (77 atoms): 5,454 s on 16 vCPUs (AMD EPYC).", "a core hole of a slab in VASP, in PBEsol and then RPBE and then r²SCAN, 5 runs (77 atoms): 2,246 to 4,462 s each on 16 vCPUs (AMD EPYC)."]}